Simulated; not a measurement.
{"formula": "Cd4ZnTe5", "space_group": "R3m", "property": "electronic permittivity and Born charges", "method": {"name": "HSE06 perturbation theory, with the ions held, on the structure from r²SCAN+rVV10", "program": "dft", "known_error": "In our tests of HSE06 on 19 crystals without moments, the electronic permittivity was typically 2% from the measured one, and at worst 35% too low."}, "notes": ["Those differ slightly, which adds to the error of any difference between the runs, and can by itself fail a check.", "The structure's stability wasn't tested in HSE06.", "The values leave out spin–orbit coupling.", "The remaining notes are on the crystal's structure and ground state.", "Without spin–orbit coupling, a narrow gap in r²SCAN+rVV10 of a compound of Sb, Te, Hg or Tl can be too wide as well as too narrow.", "With spin–orbit coupling a gap in r²SCAN+rVV10 is usually too narrow, so it needn't be nearer the real one than the gap without."], "caution": "Some of these results are doubtful; see the notes after them.", "structure": {"cell": {"a": 4.543, "c": 55.94}, "sites": [["Cd", "3a", 0, 0, 0], ["Cd", "3a", 0, 0, 0.1969], ["Cd", "3a", 0, 0, 0.4015], ["Cd", "3a", 0, 0, 0.5985], ["Zn", "3a", 0, 0, 0.7997], ["Te", "3a", 0, 0, 0.1465], ["Te", "3a", 0, 0, 0.3512], ["Te", "3a", 0, 0, 0.5482], ["Te", "3a", 0, 0, 0.7526], ["Te", "3a", 0, 0, 0.9497]], "relaxed_in": "r²SCAN+rVV10", "starting_structure": "a calculated one from the Alexandria database"}, "values": {"electronic_permittivity": null, "refractive_index": null, "principal_refractive_indices": null, "birefringence": null, "reflectance_below_the_gap": null, "electronic_polarisability_Å3_per_formula_unit": null, "electronic_permittivity_tensor": null, "born_charges_e": null}, "ground_state": {"method": "r²SCAN+rVV10", "program": "dft", "energy_above_hull_meV_per_atom": 14, "magnetic_order": "none"}, "notes_on_the_results": {"notes": ["The numbers that follow are only as calculated, and are too unsure to count as results. The response to a field didn't converge with the k-points of our usual mesh, and no finer one was run.", "Electronic permittivity ε∞, with the ions held: 6.76 in the plane of a and b and 6.81 along c, with a mean of 6.78. Well below the gap and above the vibrations, the mean gives a refractive index of 2.603, and the birefringence is 0.010, with the higher index for a field along c.", "Born charges in e, as means over directions, with their range over an element's sites: Cd +2.17 to +2.19, Zn +2.19, Te −2.21 to −2.17.", "Where the gap without exact exchange is narrow or closed, as it is here, HSE06's electronic permittivity can be far off."]}, "run_times": {"this_property": ["HSE06 single point (10 atoms, 25 k-points): 21 s on 16 vCPUs (AMD EPYC).", "HSE06 DFPT permittivity and Born charges with their ground state (10 atoms, 25 k-points): 8.6 min on 32 vCPUs (AMD EPYC).", "r²SCAN DFPT permittivity and Born charges with their ground state (10 atoms, 25 k-points): 3.5 min on 4 vCPUs (AMD EPYC).", "r²SCAN DFPT permittivity and Born charges with their ground state (10 atoms, 100 k-points, 200-point k-mesh for the density and further k-points of its own for the field's response): 7.3 min on 4 vCPUs (Intel Xeon 6975P-C).", "Together these used 5.4 vCPU-hours."]}}